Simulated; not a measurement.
{"formula": "Cd4Te3Se", "space_group": "Pmm2", "property": "point defect", "of": {"defect": "Li on Cd's site", "site": ["Cd", "1b", 0, 0.5, 0.0353]}, "method": {"name": "DD-RSH-CAM supercell at one k-point, with the atoms held where r²SCAN+rVV10 left them after a search in PBEsol, and corrected for its size", "program": "VASP 6.6.1, with our DFT code for the band gap and the permittivities, and pydefect 0.10.1 for the correction", "known_error": "Four deep acceptors' levels were 0.4 to 1.2 eV deeper than measured."}, "notes": ["Charges from +3 to −1 were calculated, in a supercell of 48 atoms whose images lie 11.1 Å apart. There, at one mean-value k-point, away from Γ, VASP relaxed 17 defect structures with PBEsol, and then, with r²SCAN+rVV10, the best at each charge that the defect held. A relaxation stops, often at its first step in the second functional, once it is predicted to gain under 4 meV more in the first or 8 meV in the second, and that gain is counted. One that runs out of steps may have up to 50 meV left. The size correction (after Kumagai and Oba) uses a static permittivity of 10.4 to 10.5 by axis. Of three sites it is on the one that is lowest at a charge of −1, by 0.09 and 0.17 eV in PBEsol. Its other charges were started only there, and on another site its levels may differ.", "Only the nearest neighbours are listed, so longer bonds may be left out.", "The remaining notes are on the crystal's structure and ground state.", "Without spin–orbit coupling, a narrow gap in r²SCAN+rVV10 of a compound of Sb, Te, Hg or Tl can be too wide as well as too narrow.", "With spin–orbit coupling a gap in r²SCAN+rVV10 is usually too narrow, so it needn't be nearer the real one than the gap without."], "structure": {"cell": {"a": 4.538, "b": 9.084, "c": 6.394}, "sites": [["Cd", "1a", 0, 0, 0], ["Cd", "1b", 0, 0.5, 0.0353], ["Cd", "2h", 0.5, 0.2618, 0.5], ["Te", "1c", 0.5, 0, 0.2603], ["Te", "2g", 0, 0.2581, 0.7595], ["Se", "1d", 0.5, 0.5, 0.2581]], "relaxed_in": "r²SCAN+rVV10", "starting_structure": "a calculated one from the Materials Project"}, "values": {"host_band_gap_eV": 1.78, "stable_charges": [0, -1], "further_charges_may_be_stable": true, "transition_levels": [{"charges": "0/-1", "above_valence_band_eV": 0.19, "below_conduction_band_eV": 1.59}]}, "ground_state": {"method": "r²SCAN+rVV10", "program": "our DFT code", "energy_above_hull_meV_per_atom": 8, "magnetic_order": "none"}, "notes_on_the_results": {"notes": ["VASP then ran DD-RSH-CAM on three of the defect's structures and on the perfect cell, with the atoms held. Those are the states that were stable in r²SCAN or might become so, and the hybrid hasn't tested any other charge. The valence-band top is the perfect cell's highest level, moved by r²SCAN's step from its k-point to the true top, and the gap of 1.8 eV is DD-RSH-CAM's by our DFT code. These values leave out spin–orbit coupling, which narrows the ground state's gap by 0.21 eV. DD-RSH-CAM's share of exact exchange falls from 100% at short range to 14% at long range, which is the inverse of the crystal's electronic permittivity, and is half way between at 0.4 Å.", "As the Fermi level rises through the gap, the defect's charge goes from 0 to −1. (0/−1) lies 0.19 eV above the valence-band top and 1.59 eV below the conduction-band bottom. No positive state was found to be stable in the gap (but no starting structure put a second hole into the first one's distortion).", "Counting from the valence-band top, the study from r²SCAN+rVV10's energies, in HSE06's gap of 1.4 eV, has (0/−1) at 0.10 eV. That puts (0/−1) 1.29 eV below HSE06's conduction-band bottom. That study's energy at a charge of 0 isn't plain r²SCAN's, whose self-interaction tends to spread a carrier. The trapped hole's energy is taken from its orbital, as calculated in the same structure without that carrier.", "At a charge of −1, it has 2 Se at 2.60 Å and 2 Te at 2.76 Å, where Cd had 2 Se at 2.68 Å and 2 Te at 2.82 Å. At a charge of 0, with one unpaired electron and 73% of the atoms' spin on two Te, it has 2 Se at 2.46 Å and 2 Te at 2.91 Å, where Cd had 2 Se at 2.68 Å and 2 Te at 2.82 Å, and lies 0.5 Å off the site."]}, "run_times": {"this_property": ["Our DFT code, r²SCAN DFPT permittivity and Born charges with their ground state (8 atoms, 96 k-points, 576-point k-mesh for the density and further k-points of its own for the field's response): 66 s on 16 vCPUs (AMD EPYC).", "Our DFT code, RPA@r²SCAN dielectric matrix at one q-point with its ground state (8 atoms, 2 k-points, 1,100 empty bands, 150 eV screening cutoff): 11 s on 16 vCPUs (AMD EPYC).", "Our DFT code, DD-RSH-CAM single point (8 atoms, 72 k-points): 2.3 min on 16 vCPUs (Intel Xeon).", "Our DFT code, DD-RSH-CAM's screened stand-in single point with band energies (8 atoms, 72 k-points, bands at 1 k-point): 98 s on 16 vCPUs (AMD EPYC).", "Our DFT code, r²SCAN single point, 2 runs (8 atoms): 12 s (36 k-points) and 19 s (140 k-points) on 4 vCPUs.", "Our DFT code, r²SCAN single point with band energies, 3 runs (8 atoms): from 8 s (36 k-points, bands at 4 k-points) to 22 s (36 k-points, bands at 78 k-points) on 4 vCPUs, summing to 50 s.", "Our DFT code, HSE06 single point with band energies (8 atoms, 72 k-points, bands at 1 k-point): 98 s on 16 vCPUs (AMD EPYC).", "Our DFT code, r²SCAN DFPT Γ-point phonons, permittivity and Born charges with their ground state (8 atoms, 96 k-points, 350-point k-mesh for the density and further k-points of its own for the field's response): 18 min on 4 vCPUs (Intel Xeon 6975P-C).", "pydefect, finite-size charge corrections, 22 runs: 2 to 4 s each on 4 vCPUs, summing to 49 s.", "Its runs, timed or not, include those on the perfect crystal, and the semilocal search for the defect's structures."]}}